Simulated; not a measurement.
{"material": "amorphous Ta₇₇La₂₃ oxide", "family": "optical oxide films and glasses", "design": {"base": "Ta", "second": "La", "second_percent": 23, "third": null, "third_percent": 0, "fourth": null, "fourth_percent": 0}, "nominal_atomic_percent": {"La": 7.03, "O": 69.42, "Ta": 23.55}, "method": "One cell of this glass, which learned potentials quenched from the melt and DFT then relaxed. One cell's values scatter about the glass's. Springs kept the hot anions from pairing. So fast a quench leaves more disorder than a real glass has, and the composition may really crystallise or unmix. VASP then calculated the cells in r²SCAN+rVV10 at one k-point, without spin. A learned potential proposes how the ions follow a strain or a field, and directions in which it slides are pinned. That can leave one cell's modulus a fifth too high. The moduli are Voigt's averages, an upper bound. Neighbours are counted within 1.32 times the cation's usual distance to its three nearest anions, and their means are over the cations. The mean bond length averages each kind of bond's median. The formation energy is from the elements' crystals and molecules, with no correction. The electrons' responses are plain r²SCAN's. The spectrum is of independent electrons on a finer mesh, with the empty bands raised by HSE06's shift. Tauc's line is fitted where α is 30,000 to 200,000 per cm, and no gap is given where it ends well below the cells' lowest transitions. The index is at 633 nm, from ε∞ in a finite field, with that spectrum's dispersion.", "check_against_measurements": {"summary": "Against measurements on dense films and bulk glasses of oxides and oxynitrides, this method's mean error, and its root-mean-square error in a change, were: density 1% low and 5% (45 cases); Young's modulus 18% low and 21% (29 cases); index 1% high and 3% (34 cases); dielectric constant κ 3% low and 37% (76 cases); Tauc gap 13% low and 23% (31 cases, and 1 with no value). Over amorphous materials of all sorts, they were 1% high and 2% for 50 bond lengths, and 1% high and 13% for 53 coordination numbers. No formation energy or thermal conductivity was compared.", "properties": {"density": {"bar": "met", "least_change_taken_as_resolved": "12%"}, "Young's modulus": {"bar": "missed, with an error in a change of 21% (23% among films), against a bar of 11% and 64% for predicting no change", "least_change_taken_as_resolved": "26%"}, "refractive index": {"bar": "missed, with an error in a change of 4.1% among films, against a bar of 3.5% and 19% for predicting no change", "least_change_taken_as_resolved": "7%"}, "dielectric constant κ": {"bar": "missed, with an error in a change of 37% (45% among films), against a bar of 15% and 90% for predicting no change", "least_change_taken_as_resolved": "57%"}, "Tauc gap": {"bar": "missed, with an error in a change of 23%, against a bar of 9% and 39% for predicting no change", "least_change_taken_as_resolved": "26%"}, "mean bond length": {"bar": "missed, with an error in a change of 2.7% among films, against a bar of 2% and 22% for predicting no change", "least_change_taken_as_resolved": "4%"}, "mean coordination number": {"bar": "missed, with an error in a change of 13% (15% among films), against a bar of 10% and 69% for predicting no change", "least_change_taken_as_resolved": "17%"}}}, "atoms_in_the_cell": {"La": 7, "O": 68, "Ta": 23}, "density_g_per_cm3": 7.792, "youngs_modulus_gpa": 93.169, "mean_coordination": 6.367, "mean_bond_length_angstrom": 2.138, "formation_energy_ev_per_atom": -3.225, "static_dielectric_constant": 22.204, "refractive_index": 2.146, "tauc_gap_ev": 4.649, "bulk_modulus_gpa": 76.363, "shear_modulus_gpa": 35.927, "electronic_dielectric_constant": 4.425, "hse06_gap_between_levels_at_gamma_ev": 4.644, "failures": [], "structure_from_the_learned_potential": {"cubic_cell_side_angstrom": 11.108, "positions_angstrom": {"La": [[1.675, 2.672, 4.723], [6.593, 2.633, 6.969], [9.833, 11.031, 10.126], [5.488, 4.845, 10.051], [4.367, 1.195, 2.337], [10.991, 7.858, 1.572], [6.356, 6.919, 2.211]], "O": [[7.91, 0.488, 7.054], [7.789, 4.818, 6.463], [0.514, 9.586, 8.84], [9.049, 8.644, 2.839], [0.44, 2.767, 2.505], [5.43, 9.029, 8.763], [1.362, 4.88, 6.857], [5.519, 0.821, 8.273], [3.542, 3.199, 3.383], [6.797, 6.559, 8.822], [7.425, 7.89, 0.352], [2.024, 6.715, 4.783], [10.635, 5.054, 5.175], [9.532, 9.813, 5.444], [7.774, 7.538, 6.431], [6.779, 2.939, 9.346], [7.408, 0.187, 9.807], [9.091, 2.685, 5.789], [6.501, 2.108, 0.954], [5.95, 3.164, 4.907], [5.992, 9.892, 6.3], [3.565, 4.521, 5.722], [2.127, 7.15, 7.451], [3.131, 8.669, 10.256], [2.262, 7.284, 1.681], [2.051, 0.88, 3.245], [2.133, 1.411, 6.592], [7.218, 5.115, 0.552], [4.64, 0.146, 10.743], [3.646, 6.364, 9.217], [1.244, 9.877, 6.071], [5.3, 4.726, 7.599], [8.528, 3.698, 3.244], [8.586, 10.941, 1.104], [8.444, 0.615, 4.129], [4.572, 0.354, 4.479], [9.514, 6.545, 9.504], [10.726, 10.66, 2.795], [0.975, 10.334, 0.485], [2.44, 1.422, 0.66], [10.625, 0.588, 7.548], [2.935, 3.818, 8.586], [10.717, 7.796, 4.746], [8.464, 6.267, 4.134], [1.11, 6.978, 10.345], [3.378, 10.162, 1.599], [2.962, 4.683, 0.108], [4.766, 6.685, 0.485], [4.819, 8.504, 2.925], [7.124, 8.902, 4.205], [10.763, 1.498, 0.491], [1.457, 8.913, 3.365], [5.901, 5.976, 5.0], [5.998, 4.428, 2.603], [4.399, 2.663, 10.454], [3.004, 9.947, 7.89], [10.66, 7.346, 7.338], [10.868, 5.457, 1.469], [3.702, 8.829, 5.019], [9.08, 3.353, 0.613], [2.029, 1.008, 9.302], [11.095, 0.739, 4.968], [0.822, 3.535, 10.517], [8.142, 9.194, 8.624], [4.02, 6.066, 3.27], [9.943, 8.677, 10.577], [6.258, 10.661, 2.698], [4.595, 7.102, 7.028]], "Ta": [[1.416, 0.067, 7.565], [4.759, 4.409, 4.159], [0.686, 6.5, 6.061], [3.187, 5.334, 7.428], [6.653, 10.366, 7.996], [2.891, 10.467, 11.043], [8.036, 7.654, 9.763], [2.964, 6.52, 0.068], [6.342, 6.243, 6.782], [11.049, 7.824, 9.174], [0.787, 0.74, 1.817], [3.115, 7.733, 3.501], [8.886, 4.507, 4.92], [2.516, 2.722, 10.121], [0.255, 9.816, 4.526], [8.7, 8.045, 4.869], [6.023, 1.406, 10.18], [5.266, 9.789, 4.484], [8.13, 10.426, 2.753], [7.466, 3.619, 1.602], [10.876, 3.677, 0.979], [9.413, 0.805, 5.83], [3.727, 8.33, 8.37]]}}, "structure_relaxed_by_dft": {"cubic_cell_side_angstrom": 10.986, "positions_angstrom": {"La": [[1.749, 2.671, 4.745], [5.781, 2.475, 6.641], [9.801, 10.837, 9.97], [5.46, 4.757, 9.987], [4.424, 1.217, 2.367], [10.845, 7.722, 1.514], [6.493, 6.98, 2.107]], "O": [[7.647, 0.474, 6.807], [7.576, 4.79, 6.564], [0.539, 9.394, 8.713], [8.758, 8.483, 2.718], [0.473, 2.661, 2.523], [5.5, 8.877, 8.921], [1.484, 4.757, 6.233], [5.319, 0.627, 8.228], [3.656, 3.128, 3.353], [6.717, 6.485, 8.778], [7.412, 7.974, 0.264], [2.087, 7.032, 4.866], [10.197, 5.152, 5.178], [9.49, 9.741, 5.347], [7.644, 7.486, 6.403], [6.626, 2.834, 8.992], [7.388, 0.203, 9.598], [9.097, 2.723, 5.727], [6.3, 2.257, 0.826], [6.451, 3.535, 4.686], [5.699, 9.528, 6.41], [3.784, 4.096, 5.722], [1.711, 6.788, 7.61], [3.133, 8.473, 10.286], [2.226, 7.153, 1.727], [2.111, 0.744, 3.252], [2.278, 1.274, 6.516], [7.349, 5.208, 0.464], [4.666, 0.107, 10.851], [3.587, 6.257, 9.165], [1.224, 9.659, 6.067], [5.1, 4.705, 7.622], [8.58, 3.693, 3.034], [8.432, 10.908, 1.038], [8.377, 0.74, 4.058], [5.035, 0.732, 4.738], [9.535, 6.37, 9.246], [10.448, 10.575, 2.745], [1.078, 10.137, 0.594], [2.491, 1.32, 0.688], [10.477, 0.541, 7.466], [2.609, 3.817, 8.47], [10.586, 7.728, 4.471], [8.125, 6.218, 4.055], [1.125, 6.796, 10.311], [3.493, 9.708, 1.823], [3.043, 4.476, 0.175], [4.735, 6.602, 0.521], [4.996, 8.24, 3.295], [7.18, 9.099, 4.395], [10.72, 1.437, 0.465], [1.371, 8.925, 3.17], [5.697, 6.016, 5.038], [5.918, 4.532, 2.408], [4.283, 2.54, 10.006], [3.015, 9.793, 7.946], [10.388, 7.368, 7.027], [10.601, 5.347, 1.523], [3.466, 9.387, 4.683], [8.92, 3.172, 0.388], [1.773, 1.069, 9.185], [0.043, 0.77, 4.921], [0.772, 3.61, 10.508], [8.165, 9.084, 8.48], [3.809, 6.0, 3.309], [9.915, 8.461, 10.385], [6.185, 10.557, 2.702], [4.33, 7.023, 6.967]], "Ta": [[1.431, 10.98, 7.514], [4.773, 4.552, 4.019], [0.554, 6.442, 5.837], [3.089, 5.206, 7.33], [6.644, 10.219, 7.92], [3.002, 10.179, 0.177], [8.09, 7.555, 9.621], [2.921, 6.339, 0.135], [6.276, 6.179, 6.804], [0.097, 7.558, 8.889], [0.784, 0.703, 1.874], [3.084, 7.879, 3.432], [8.459, 4.368, 4.872], [2.394, 2.651, 10.077], [0.303, 9.782, 4.485], [8.601, 7.938, 4.828], [5.96, 1.39, 9.991], [5.292, 9.863, 4.566], [8.108, 10.371, 2.719], [7.442, 3.667, 1.497], [10.647, 3.571, 1.024], [9.3, 0.848, 5.779], [3.854, 8.218, 8.432]]}}, "run_times": ["melt and quench on the learned potential PET-MAD-S 1.6 (with VASP's single points, to correct its pressure), 6 runs (98 atoms): 5,559 to 6,025 s each on 4 vCPUs (AMD EPYC).", "r²SCAN+rVV10 relaxation in VASP, 6 runs (98 atoms): 1,122 to 6,409 s each on 16 vCPUs (AMD EPYC).", "r²SCAN response to a field in VASP, 4 runs (98 atoms): 1,746 to 3,825 s each on 16 vCPUs (AMD EPYC, Intel Xeon).", "r²SCAN+rVV10 force constants in VASP, 4 runs (98 atoms): 890 to 1,407 s each on 16 vCPUs (AMD EPYC, Intel Xeon).", "r²SCAN+rVV10 elastic constants in VASP, 6 runs (98 atoms): 1,095 to 2,349 s each on 16 vCPUs (AMD EPYC, Intel Xeon).", "HSE06 levels in VASP, 4 runs (98 atoms): 413 to 500 s each on 16 vCPUs (AMD EPYC).", "r²SCAN optical spectrum in VASP, 4 runs (98 atoms): 1,024 to 1,294 s each on 16 vCPUs (AMD EPYC)."]}